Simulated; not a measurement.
{"formula": "KCaAs", "space_group": "P4/nmm", "property": "phonon spectrum", "method": {"name": "harmonic phonons by finite displacements in r²SCAN+rVV10", "program": "Our DFT code for the forces and phonopy 4.13 for the interpolation, with our own scripts for the force constants and sums", "known_error": "In our tests of r²SCAN, 11 of 136 crystals with a measured structure had an imaginary mode, and in 7 crystals whose lowest mode was at 20i to 73i cm⁻¹, VASP's lay within 9 cm⁻¹ of it."}, "notes": ["The force constants are from frozen waves at 8 distinct wavevectors, on a superlattice that is at least 14 Å across.", "The LO–TO splitting is from Born charges and ε∞ found by perturbation theory in our DFT code with r²SCAN.", "The optical frequencies at Γ are without the shift of the longitudinal modes.", "The zone's boundary is listed only where a wave doubles the cell.", "The dispersion's lines are in the reciprocal axes of the conventional cell, and run from Γ up to the wave that doubles the primitive cell. A point with * is interpolated, which is least sure for the lowest branches, and can make a real mode imaginary. At ζ = 0 the longitudinal modes have their shift for that direction.", "A negative frequency is an imaginary one.", "The remaining notes are on the crystal's structure and ground state.", "The gap in r²SCAN+rVV10 is typically 20 to 30% too narrow, by our tests."], "caution": "Some of these results are doubtful; see the notes after them.", "values": {"has_imaginary_modes": true, "most_imaginary_frequency_cm-1": -13, "most_imaginary_at": "M", "highest_frequency_cm-1": 266, "optical_frequencies_at_gamma_cm-1": [53, 53, 79, 79, 112, 112, 124, 134, 142, 143, 198, 198, 212, 234, 234], "highest_longitudinal_frequency_at_gamma_cm-1": 238, "frequencies_at_zone_boundary_cm-1": {"M": [-13, -13, 98, 98, 101, 101, 102, 102, 126, 126, 151, 151, 154, 154, 180, 180, 266, 266], "Z": [27, 27, 43, 43, 77, 83, 83, 94, 111, 111, 124, 142, 173, 198, 198, 225, 234, 234], "A": [46, 46, 62, 62, 79, 79, 119, 119, 145, 145, 149, 149, 154, 154, 181, 181, 262, 262], "X": [61, 61, 69, 69, 79, 79, 90, 90, 127, 127, 139, 139, 181, 181, 216, 216, 228, 228], "R": [62, 62, 62, 62, 71, 71, 89, 89, 119, 119, 155, 155, 180, 180, 216, 216, 227, 227]}, "dispersion_cm-1": {"(ζ, 0, 0)": {"ζ = 0": [0, 0, 0, 53, 75, 79, 79, 112, 112, 124, 134, 142, 143, 198, 212, 234, 234, 238], "ζ = 1/8*": [15, 22, 34, 55, 75, 78, 79, 111, 117, 123, 134, 142, 145, 200, 209, 233, 234, 237], "ζ = 1/4*": [35, 40, 58, 63, 75, 79, 80, 108, 121, 127, 134, 142, 154, 201, 204, 229, 232, 234], "ζ = 3/8*": [52, 56, 66, 69, 77, 77, 86, 101, 121, 130, 137, 140, 167, 192, 210, 223, 229, 230], "ζ = 1/2": [61, 61, 69, 69, 79, 79, 90, 90, 127, 127, 139, 139, 181, 181, 216, 216, 228, 228]}, "(ζ, ζ, 0)": {"ζ = 0": [0, 0, 0, 53, 75, 79, 79, 112, 112, 124, 134, 142, 143, 198, 212, 234, 234, 238], "ζ = 1/8*": [21, 34, 44, 48, 75, 82, 84, 115, 118, 123, 133, 143, 147, 195, 206, 225, 239, 241], "ζ = 1/4": [33, 44, 63, 66, 69, 88, 106, 118, 120, 130, 132, 144, 155, 188, 194, 202, 250, 250], "ζ = 3/8*": [13, 29, 80, 87, 90, 94, 110, 115, 123, 128, 142, 148, 157, 173, 181, 184, 261, 261], "ζ = 1/2": [-13, -13, 98, 98, 101, 101, 102, 102, 126, 126, 151, 151, 154, 154, 180, 180, 266, 266]}, "(0, 0, ζ)": {"ζ = 0": [0, 0, 0, 53, 53, 79, 79, 112, 112, 124, 142, 143, 163, 198, 198, 222, 234, 234], "ζ = 1/8*": [9, 9, 21, 52, 52, 80, 80, 112, 112, 123, 137, 142, 166, 198, 198, 222, 234, 234], "ζ = 1/4*": [17, 17, 43, 49, 49, 81, 81, 112, 112, 120, 127, 142, 170, 198, 198, 223, 234, 234], "ζ = 3/8*": [24, 24, 45, 45, 63, 83, 83, 106, 111, 111, 124, 142, 172, 198, 198, 224, 234, 234], "ζ = 1/2": [27, 27, 43, 43, 77, 83, 83, 94, 111, 111, 124, 142, 173, 198, 198, 225, 234, 234]}}, "density_of_states": {"bin_width_cm-1": 20, "percent_of_modes": [0, 3, 11, 13, 10, 11, 10, 11, 4, 9, 5, 6, 6, 1], "percent_imaginary": "<0.1"}, "mean_frequency_cm-1": null, "zero_point_energy_meV_per_atom": null, "vibrational_entropy_J_per_K_mol_atoms": null, "isochoric_heat_capacity_J_per_K_mol_atoms": null}, "structure": {"origin_choice": 2, "cell": {"a": 5.075, "c": 7.631}, "sites": [["K", "2c", 0.25, 0.25, 0.3754], ["Ca", "2a", 0.75, 0.25, 0], ["As", "2c", 0.25, 0.25, 0.806]], "relaxed_in": "r²SCAN+rVV10", "starting_structure": "a calculated one, made by putting other elements into a structure from the Materials Project or the Crystallography Open Database and relaxing it with the learned potential PET-OMat"}, "ground_state": {"method": "r²SCAN+rVV10", "program": "our DFT code", "energy_above_hull_meV_per_atom": 0, "magnetic_order": "none"}, "notes_on_the_results": {"notes": ["There are imaginary modes at 1 of the 8 wavevectors that were calculated. The lowest calculated mode is 13i cm⁻¹ at M. It has 81% of its kinetic energy on K and 11% on Ca, and moves the atoms mostly perpendicular to c. K moves furthest. So the crystal would probably distort at 0 K, unless zero-point motion prevents it. Heat can make such a structure stable, which harmonic phonons can't show.", "The sums over the modes don't count as values, since they need every mode to be real. With every imaginary mode taken as a real one of the same size, the sums over the zone give a mean frequency of 130 cm⁻¹, a zero-point energy of 24.2 meV per atom, and at 298 K an entropy of 40.6 and a heat capacity of 24.0 J/(K·mol of atoms)."]}, "run_times": {"this_property": ["Our DFT code, r²SCAN+rVV10 single point, 7 runs (6 atoms, 128 k-points): 14 to 32 s each on 4 vCPUs (Intel Xeon), summing to 3.4 min.", "Our DFT code, r²SCAN+rVV10 single point, 19 runs: from 7 s (12 atoms, 64 k-points) to 39 s (24 atoms, 32 k-points) on 16 vCPUs, summing to 6.1 min.", "Our DFT code, r²SCAN DFPT permittivity and Born charges with their ground state (6 atoms, 72 k-points, further k-points of its own for the field's response): 37 s on 4 vCPUs (Intel Xeon).", "phonopy, phonon spectrum and thermal properties from given force constants (6 atoms): 2 s on 4 vCPUs (AMD EPYC).", "phonopy, phonon density of states from given force constants (6 atoms): 2 s on 4 vCPUs (AMD EPYC).", "phonopy, phonon dispersion from given force constants (6 atoms): 2 s on 4 vCPUs (AMD EPYC).", "Together these used 1.9 vCPU-hours."]}}